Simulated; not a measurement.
{"formula": "SrSiP2", "space_group": "I-42d", "property": "band gap under pressure", "method": {"name": "r²SCAN, from cells of slightly less and more volume with the shape and atoms relaxed, at 0 K", "program": "dft", "known_error": "In our tests of r²SCAN on nine mostly stiff crystals without moments, the gap's dE/d ln V was on average 1.0 eV from the measured one and its dE/dP 7 meV per GPa, though a soft crystal's error per GPa can be many times that."}, "notes": ["The remaining notes are on the crystal's structure and ground state.", "The gap in r²SCAN is typically 20 to 30% too narrow, by our tests."], "structure": {"cell": {"a": 6.85, "c": 7.84}, "sites": [["Sr", "4a", 0, 0, 0], ["Si", "4b", 0, 0, 0.5], ["P", "8d", 0.3424, 0.25, 0.125]], "relaxed_in": "r²SCAN", "starting_structure": "a calculated one from the Alexandria database"}, "values": {"gap_slope_with_pressure_meV_per_GPa": -111, "gap_slope_with_log_volume_eV": 5.91, "least_direct_gap_slope_with_log_volume_eV": 5.91, "hydrostatic_bulk_modulus_GPa": 53.4}, "ground_state": {"method": "r²SCAN", "program": "dft", "energy_above_hull_meV_per_atom": 15, "band_gap_eV": 1.51, "magnetic_order": "none"}, "notes_on_the_results": {"notes": ["With 2% less and more volume (steps of 0.02 in ln V), and the shape and atoms relaxed, the pressure changes by +1.11 and −1.02 GPa, which is a bulk modulus of 53.4 GPa. Each 1% of volume changes a by 0.13% and c by 0.75%.", "The r²SCAN gap changes by −120 meV when squeezed and by +116 meV when stretched, so dE/d ln V is 5.91 eV and dE/dP is −110.7 meV per GPa.", "The gap stays direct, so the least direct gap has nearly the same slope.", "The remaining notes are on the crystal's structure and ground state.", "The crystal lies 15 meV per atom above another structure of this formula, one from Alexandria in space group C2/c."]}, "run_times": {"this_property": ["r²SCAN relaxation in a fixed cell, 5 runs (8 atoms, 192 k-points): from 10 s (1 step) to 18 s (3 steps) on 4 vCPUs (AMD EPYC), summing to 76 s.", "r²SCAN single point with band energies, 3 runs (8 atoms, 75 k-points, bands at 37 k-points): 10 to 11 s each on 4 vCPUs (AMD EPYC), summing to 32 s.", "Together these used 7.2 vCPU-minutes."]}}